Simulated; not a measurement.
{"formula": "RbCu2VS4", "space_group": "Ama2", "property": "an insulator's quasiparticle gap, as photoemission measures it", "method": {"name": "a repeat of G₀W₀, starting from the crystal as relaxed in r²SCAN", "program": "VASP 6.6.1", "settings": {"start": "r²SCAN"}, "as_run": ["G₀W₀ was repeated only on a coarser k-mesh and with the smaller bases, with no estimate of the repeat's own error. The corrections for finer meshes and for the largest basis are our DFT code's in both results, and are unchecked."], "by_quantity": ["band gap, least direct gap: G₀W₀ from r²SCAN"], "the_first_calculation_in_general": "One step of many-body perturbation theory corrects a starting functional's band edges for screened exchange and correlation. Excitons, phonons and spin–orbit coupling, which usually lower absorption edges, are left out. Started from r²SCAN it averaged 0.1 eV above 24 simple solids' measured gaps, and started from HSE06 0.3, scattering by 0.2. From r²SCAN, shallow filled d levels left gaps too narrow, by 1.4 eV in CuCl and 0.5 in ZnO, probably partly because our basis is incomplete. Our DFT code calculates the quasiparticle levels. Our own scripts extrapolate them in plane waves and k-points, interpolate the corrections onto the crystal's denser bands, and for heavy atoms may estimate spin–orbit coupling from its effect in r²SCAN."}, "caution": "Some of these results are doubtful; see the notes after them.", "values": {"band_gap_by_G₀W₀_from_r²SCAN_in_eV": 2.12, "least_direct_gap_by_G₀W₀_from_r²SCAN_in_eV": 2.19, "excess_of_the_least_direct_gap_over_the_band_gap_by_G₀W₀_from_r²SCAN_in_eV": 0.07}, "structure": {"cell": {"a": 7.404, "b": 18.397, "c": 5.391}, "sites": [["Rb", "4b", 0.25, 0.1826, 0], ["Cu", "4a", 0, 0, 0.2629], ["Cu", "4b", 0.25, 0.396, 0.2464], ["V", "4b", 0.25, 0.3934, 0.7468], ["S", "4b", 0.25, 0.2991, 0.5096], ["S", "4b", 0.25, 0.4927, 0.5137], ["S", "8c", 0.0095, 0.3942, 0.9814]], "relaxed_in": "r²SCAN", "starting_structure": "a measured one from the Crystallography Open Database"}, "notes_on_the_results": {"notes": ["VASP repeated G₀W₀ from r²SCAN on the ground state's structure, with its own PAW files, on 4 k-points. A band edge lies off that mesh, so the two codes are taken to differ there as they do on it. VASP also repeated the runs that extrapolate the basis, up to a cutoff of 165 eV in the screening, on a coarse mesh. The corrections for finer meshes and higher cutoffs are our DFT code's.", "Band gap by G₀W₀: 2.12 eV with VASP's runs in place of those of our DFT code, against 2.02 from our DFT code alone. The least direct gap is 2.19 eV, against 2.09.", "G₀W₀ was repeated only on a coarser k-mesh and with the smaller bases, with no estimate of the repeat's own error. The corrections for finer meshes and for the largest basis are our DFT code's in both results, and are unchecked."]}, "run_times": {"this_calculation": ["VASP, G₀W₀@r²SCAN quasiparticle energies with their ground state, 2 runs (16 atoms, 4 k-points): 12 min (912 bands, 100 eV screening cutoff) and 15 min (976 bands, 105 eV screening cutoff) on 16 vCPUs (AMD EPYC).", "VASP, G₀W₀@r²SCAN quasiparticle energies with their ground state (16 atoms, 4 k-points, 1,860 bands, 165 eV screening cutoff): 46 min on 60 vCPUs (AMD EPYC).", "Together these used 54 vCPU-hours."]}}